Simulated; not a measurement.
{"material": "RhO₂ on 3C-SiC(001)", "family": "contacts to silicon carbide", "design": {"semiconductor": "3C-SiC", "face": "(001)", "contact": "RhO2"}, "name": "RhO₂ on 3C-SiC(001)", "semiconductor": "3C-SiC", "semiconductor_face": "(001)", "contact": "RhO2", "contact_structure": "relaxed from COD 1538934", "contact_space_group": "P4_2/mnm", "spin": "none, so any magnetic order is left out", "terminating_element": null, "segregated_element": null, "method": "Periodic cells of alternating semiconductor and contact, each with two interfaces and its own orientation of the contact, which takes the strain. The learned potential PET-MAD chose each cell's endings and arrangement. Our DFT code then relaxed all but the semiconductor's middle in r²SCAN (PAW, 480 eV). A barrier joins r²SCAN's Fermi level to the bulk's HSE06 band edges through the electrostatic potential in that middle, with spin–orbit coupling in the valence edge. It and the interface energy are means of the cell's two interfaces. The interface energy is against the bulk semiconductor and the strained contact, whose strain energy is the learned potential's, at the chemical potentials given, which are in the middle of any range that is left free, and against the pure element for any added atoms. That with no reservoir has each cell at the potentials that favour it least, of those that the two crystals allow. A relaxation has settled once its forces are under 0.12 eV/Å and the next step promises under 0.03 eV, or once they are under 0.35 eV/Å and two steps have gained under 0.03 eV.", "check_against_measurements": {"summary": "This method failed its comparison with measurements on such contacts. Against 8 published barriers of cleanly laid or reacted contacts on bare 6H-SiC, it was 0.39 eV off (root mean square), and 0.18 eV too high on average. Seven more, on oxygen-covered 3C-SiC, were 0.71 eV too low. Over all 15, the difference between two contacts was 0.51 eV off, which is worse than the 0.41 eV of predicting none, and had the right sign in only 12 of 23 pairs that differ by 0.2 eV or more. Most compounds, and interface energies, are unchecked. The calculated gaps are 0.11 to 0.14 eV under the measured ones in Hara's thesis (Kyoto University). So these values are this method's, and aren't known to be a real contact's.", "properties": {}}, "notes": ["every interface is clean and at 0 K; the search lets the outer 3 to 4 Å of each crystal mix, which for a reactive metal can take up most or all of the contact, as that may be only 11 Å thick", "the search is short and can miss the lowest arrangement, and the barriers have no image lowering or band bending", "the k-mesh is shifted to leave out the zone's centre, so states at a band's very edge aren't sampled; a negative barrier means that the Fermi level lies in the band, and its size is rough", "VASP supplied the band edges' small steps from the k-mesh to the true extrema, and the spin–orbit shift"], "caution": "Some of these results are doubtful; see the notes after them.", "electron_barrier_eV": -0.12, "hole_barrier_eV": 2.34, "hse06_band_gap_eV": 2.22, "interface_energy_J_per_m2": -4.25, "interface_energy_with_no_reservoir_J_per_m2": -2.94, "values_are": "means over the cells", "cells_without_a_result": 0, "barrier_standard_error_eV": 0.27, "barrier_standard_error_is": "from the 0.27 eV by which such a contact's cells usually scatter", "chemical_potentials_against_the_elements_eV": {"Si": -0.36, "C": -0.36, "Rh": -1.43, "O": -0.71}, "cells": [{"contact_face": "(100)", "contact_strains_percent": [2.9, -0.3], "area_angstrom2": 56.9, "formula": "C65O49Rh20Si73", "electron_barrier_eV": -0.12, "hole_barrier_eV": 2.34, "interface_energy_J_per_m2": -4.25, "rough_electron_barriers_at_the_semiconductors_upper_and_lower_faces_from_the_field_in_its_middle_eV": [-0.17, -0.06], "k_mesh": [4, 4, 1], "largest_force_eV_per_angstrom": 0.194, "relaxation_settled": true, "thickest_mixed_layer_angstrom": 1.8, "contact_atoms": 69, "contact_atoms_over_3.6_angstrom_from_the_semiconductors": 33, "structure_from_the_learned_potential": {"lattice_angstrom": [[6.157, 0.0, 0.0], [0.0, 9.236, 0.0], [1.104, -0.267, 38.097]], "species": ["O", "O", "O", "O", "O", "O", "O", "O", "Rh", "Rh", "Rh", "Rh", "O", "O", "O", "O", "O", "O", "O", "O", "Si", "Si", "Si", "Si", "Si", "Si", "C", "C", "C", "C", "C", "O", "Si", "Si", "Si", "Si", "Si", "Si", "C", "C", "C", "C", "C", "C", "Si", "Si", "Si", "Si", "Si", "Si", "C", "C", "C", "C", "C", "C", "Si", "Si", "Si", "Si", "Si", "Si", "C", "C", "C", "C", "C", "C", "Si", "Si", "Si", "Si", "Si", "Si", "C", "C", "C", "C", "C", "C", "Si", "Si", "Si", "Si", "Si", "Si", "C", "C", "C", "C", "C", "C", "Si", "Si", "Si", "Si", "Si", "Si", "C", "C", "C", "C", "C", "C", "Si", "Si", "Si", "Si", "Si", "Si", "C", "C", "C", "C", "C", "C", "Si", "Si", "Si", "Si", "Si", "Si", "C", "C", "C", "C", "C", "C", "Si", "Si", "Si", "Si", "Si", "Si", "C", "C", "C", "C", "C", "C", "Si", "Si", "Si", "Si", "Si", "Si", "C", "C", "C", "C", "C", "C", "Si", "Si", "Si", "Si", "Si", "Si", "O", "O", "O", "O", "O", "O", "O", "O", "Si", "O", "Rh", "Rh", "Rh", "Rh", "O", "O", "O", "O", "O", "O", "O", "Rh", "Rh", "Rh", "Rh", "O", "O", "O", "O", "O", "O", "O", "O", "Rh", "Rh", "Rh", "Rh", "O", "O", "O", "O", "O", "O", "O", "O", "Rh", "Rh", "Rh", "Rh"], "cartesian_positions_angstrom": [[1.495, 8.49, -16.25], [4.611, 8.49, -16.257], [4.589, 3.871, -16.19], [1.516, 3.858, -16.186], [3.06, 6.131, -16.167], [6.138, 6.081, -16.128], [6.126, 1.455, -16.007], [3.047, 1.443, -15.986], [4.613, 6.887, -15.24], [1.513, 6.885, -15.237], [4.59, 2.273, -15.141], [1.504, 2.267, -15.109], [3.066, 7.708, -14.11], [-0.002, 3.075, -13.996], [6.143, 7.428, -13.987], [2.984, 3.1, -13.933], [4.619, 0.326, -13.302], [1.508, 0.318, -13.304], [1.655, 5.8, -13.13], [4.49, 5.8, -13.128], [3.071, 6.602, -12.875], [3.061, 0.09, -12.619], [-0.0, 6.252, -12.635], [6.145, 0.045, -12.578], [5.772, 3.101, -12.405], [3.475, 3.061, -12.395], [3.073, 7.782, -11.475], [0.021, 4.666, -11.45], [6.151, 7.738, -11.462], [3.058, 1.559, -11.412], [6.143, 1.548, -11.413], [3.093, 4.452, -11.204], [1.52, 1.557, -10.358], [1.533, 7.733, -10.377], [4.615, 7.73, -10.376], [4.612, 1.519, -10.318], [1.512, 4.602, -10.322], [4.677, 4.622, -10.283], [1.562, 6.166, -9.306], [4.599, 6.175, -9.29], [1.535, 0.011, -9.265], [1.538, 3.087, -9.252], [4.621, 3.082, -9.245], [4.61, 9.227, -9.244], [0.006, 6.164, -8.183], [0.001, 9.236, -8.167], [3.076, 6.169, -8.165], [3.069, 0.003, -8.164], [3.076, 3.084, -8.15], [0.003, 3.078, -8.148], [0.001, 4.629, -7.092], [0.002, 7.692, -7.093], [3.078, 4.63, -7.084], [3.074, 7.698, -7.083], [3.077, 1.542, -7.081], [0.0, 1.538, -7.08], [4.618, 7.696, -5.99], [4.619, 4.624, -5.987], [1.538, 7.696, -5.986], [1.539, 4.624, -5.986], [4.617, 1.54, -5.986], [1.539, 1.54, -5.984], [1.538, 3.082, -4.905], [1.538, 6.159, -4.902], [1.538, -0.0, -4.904], [4.618, 3.082, -4.906], [4.618, 6.16, -4.903], [4.618, -0.0, -4.905], [3.079, 0.0, -3.81], [3.079, 3.079, -3.81], [3.079, 6.157, -3.81], [6.157, 0.0, -3.81], [6.157, 3.079, -3.81], [6.157, 6.157, -3.81], [3.079, 1.539, -2.721], [3.079, 4.618, -2.721], [3.079, 7.696, -2.721], [6.157, 1.539, -2.721], [6.157, 4.618, -2.721], [6.157, 7.696, -2.721], [4.618, 7.696, -1.633], [4.618, 1.539, -1.633], [4.618, 4.618, -1.633], [1.539, 7.696, -1.633], [1.539, 1.539, -1.633], [1.539, 4.618, -1.633], [4.618, 0.0, -0.544], [4.618, 3.079, -0.544], [4.618, 6.157, -0.544], [1.539, 0.0, -0.544], [1.539, 3.079, -0.544], [1.539, 6.157, -0.544], [0.0, 6.157, 0.544], [0.0, 0.0, 0.544], [0.0, 3.079, 0.544], [3.079, 6.157, 0.544], [3.079, 0.0, 0.544], [3.079, 3.079, 0.544], [0.0, 7.696, 1.633], [0.0, 1.539, 1.633], [0.0, 4.618, 1.633], [3.079, 7.696, 1.633], [3.079, 1.539, 1.633], [3.079, 4.618, 1.633], [1.539, 4.618, 2.721], [1.539, 7.696, 2.721], [1.539, 1.539, 2.721], [4.618, 4.618, 2.721], [4.618, 7.696, 2.721], [4.618, 1.539, 2.721], [1.539, 6.157, 3.81], [1.539, 0.0, 3.81], [1.539, 3.079, 3.81], [4.618, 6.157, 3.81], [4.618, 0.0, 3.81], [4.618, 3.079, 3.81], [3.079, 3.068, 4.896], [3.08, 6.16, 4.901], [3.079, 0.002, 4.888], [6.157, 3.069, 4.898], [6.157, 6.159, 4.901], [6.157, 0.003, 4.888], [0.005, 7.716, 5.988], [3.086, 7.715, 5.989], [3.08, 4.606, 5.989], [6.158, 4.608, 5.992], [3.072, 1.525, 5.995], [6.15, 1.524, 5.996], [1.543, 4.604, 7.066], [4.617, 4.599, 7.067], [1.547, 7.731, 7.065], [4.627, 7.727, 7.07], [1.531, 1.512, 7.08], [4.609, 1.51, 7.082], [1.583, 6.185, 8.11], [4.656, 6.175, 8.115], [1.498, 3.038, 8.164], [4.58, 3.035, 8.172], [1.541, 0.006, 8.235], [4.617, 0.005, 8.24], [0.054, 6.166, 9.153], [3.128, 6.195, 9.167], [3.025, 3.04, 9.233], [6.109, 3.03, 9.241], [3.077, 0.005, 9.353], [0.002, -0.001, 9.345], [3.057, 4.653, 10.174], [0.008, 4.627, 10.204], [0.133, 7.632, 10.343], [3.22, 7.68, 10.42], [2.944, 1.524, 10.494], [6.028, 1.53, 10.518], [4.602, 4.694, 11.173], [1.542, 4.615, 11.223], [1.68, 7.435, 11.411], [4.836, 7.506, 11.482], [1.377, 1.756, 11.592], [4.42, 1.792, 11.613], [4.487, 3.359, 12.01], [4.609, 6.015, 12.12], [1.59, 3.29, 12.147], [1.556, 5.95, 12.153], [1.825, 8.312, 12.758], [5.368, 8.33, 12.779], [4.17, 1.295, 13.147], [0.991, 1.186, 13.165], [0.482, 8.723, 13.766], [5.788, 4.192, 13.902], [5.696, 2.27, 14.372], [2.624, 2.014, 14.42], [2.721, 6.518, 14.401], [5.512, 5.692, 14.876], [0.892, 7.444, 14.878], [5.842, 0.309, 15.07], [4.265, 7.202, 15.258], [2.612, 0.256, 15.284], [4.14, 2.715, 15.422], [2.591, 4.937, 15.441], [1.095, 2.703, 15.445], [4.14, 4.32, 16.538], [4.171, 8.826, 16.415], [1.044, 4.33, 16.535], [1.103, 8.889, 16.47], [2.598, 3.538, 17.563], [2.647, 8.177, 17.476], [5.681, 3.563, 17.478], [5.704, 8.148, 17.443], [4.157, 5.864, 17.68], [4.156, 1.197, 17.58], [1.066, 5.911, 17.63], [1.09, 1.202, 17.618], [2.623, 6.604, 18.665], [2.621, 1.943, 18.62], [5.698, 6.618, 18.664], [5.689, 1.961, 18.61], [4.159, 2.688, 19.643], [4.158, 7.354, 19.664], [1.073, 2.679, 19.645], [1.081, 7.366, 19.644], [2.613, 5.027, 19.815], [2.625, 0.429, 19.823], [5.703, 5.028, 19.803], [5.69, 0.434, 19.802], [4.16, 4.258, 20.794], [4.156, 8.913, 20.806], [1.08, 4.242, 20.793], [1.078, 8.917, 20.792]]}, "structure_relaxed_in_r2scan": {"lattice_angstrom": [[6.157, 0.0, 0.0], [0.0, 9.236, 0.0], [1.143, -0.213, 38.133]], "species": ["O", "O", "O", "O", "O", "O", "O", "O", "Rh", "Rh", "Rh", "Rh", "O", "O", "O", "O", "O", "O", "O", "O", "Si", "Si", "Si", "Si", "Si", "Si", "C", "C", "C", "C", "C", "O", "Si", "Si", "Si", "Si", "Si", "Si", "C", "C", "C", "C", "C", "C", "Si", "Si", "Si", "Si", "Si", "Si", "C", "C", "C", "C", "C", "C", "Si", "Si", "Si", "Si", "Si", "Si", "C", "C", "C", "C", "C", "C", "Si", "Si", "Si", "Si", "Si", "Si", "C", "C", "C", "C", "C", "C", "Si", "Si", "Si", "Si", "Si", "Si", "C", "C", "C", "C", "C", "C", "Si", "Si", "Si", "Si", "Si", "Si", "C", "C", "C", "C", "C", "C", "Si", "Si", "Si", "Si", "Si", "Si", "C", "C", "C", "C", "C", "C", "Si", "Si", "Si", "Si", "Si", "Si", "C", "C", "C", "C", "C", "C", "Si", "Si", "Si", "Si", "Si", "Si", "C", "C", "C", "C", "C", "C", "Si", "Si", "Si", "Si", "Si", "Si", "C", "C", "C", "C", "C", "C", "Si", "Si", "Si", "Si", "Si", "Si", "O", "O", "O", "O", "O", "O", "O", "O", "Si", "O", "Rh", "Rh", "Rh", "Rh", "O", "O", "O", "O", "O", "O", "O", "Rh", "Rh", "Rh", "Rh", "O", "O", "O", "O", "O", "O", "O", "O", "Rh", "Rh", "Rh", "Rh", "O", "O", "O", "O", "O", "O", "O", "O", "Rh", "Rh", "Rh", "Rh"], "cartesian_positions_angstrom": [[1.497, 8.404, -16.324], [4.61, 8.401, -16.326], [4.588, 3.796, -16.209], [1.518, 3.765, -16.235], [3.062, 6.032, -16.056], [6.142, 5.938, -15.965], [6.127, 1.32, -15.882], [3.052, 1.316, -15.872], [4.618, 6.875, -15.203], [1.513, 6.878, -15.201], [4.591, 2.229, -15.095], [1.509, 2.228, -15.079], [3.069, 7.752, -14.062], [0.008, 3.134, -13.99], [6.144, 7.497, -13.931], [2.97, 3.172, -13.919], [4.622, 0.334, -13.318], [1.505, 0.327, -13.332], [1.644, 5.825, -13.128], [4.498, 5.807, -13.111], [3.072, 6.604, -12.855], [3.058, 0.041, -12.677], [0.0, 6.271, -12.61], [6.148, -0.014, -12.635], [5.803, 3.102, -12.408], [3.485, 3.029, -12.409], [3.078, 7.77, -11.448], [0.035, 4.669, -11.444], [6.153, 7.736, -11.422], [3.054, 1.527, -11.435], [6.141, 1.523, -11.441], [3.087, 4.445, -11.213], [1.516, 1.542, -10.392], [1.538, 7.733, -10.369], [4.616, 7.723, -10.367], [4.614, 1.506, -10.352], [1.518, 4.595, -10.33], [4.672, 4.61, -10.312], [1.566, 6.153, -9.299], [4.595, 6.153, -9.286], [1.537, 0.017, -9.258], [1.541, 3.074, -9.26], [4.616, 3.074, -9.259], [4.609, 9.23, -9.24], [0.006, 6.155, -8.194], [0.002, 9.235, -8.177], [3.075, 6.164, -8.169], [3.068, -0.001, -8.171], [3.076, 3.079, -8.166], [0.002, 3.071, -8.168], [-0.001, 4.621, -7.089], [-0.001, 7.687, -7.093], [3.078, 4.623, -7.081], [3.078, 7.694, -7.074], [3.076, 1.54, -7.082], [-0.0, 1.537, -7.08], [4.619, 7.695, -5.991], [4.618, 4.618, -5.991], [1.536, 7.694, -5.993], [1.538, 4.621, -5.99], [4.615, 1.541, -5.995], [1.539, 1.538, -5.993], [1.539, 3.077, -4.902], [1.539, 6.158, -4.899], [1.538, -0.001, -4.901], [4.618, 3.077, -4.9], [4.618, 6.155, -4.9], [4.619, 0.003, -4.902], [3.079, 0.0, -3.81], [3.079, 3.079, -3.81], [3.079, 6.157, -3.81], [6.157, 0.0, -3.81], [6.157, 3.079, -3.81], [6.157, 6.157, -3.81], [3.079, 1.539, -2.721], [3.079, 4.618, -2.721], [3.079, 7.696, -2.721], [6.157, 1.539, -2.721], [6.157, 4.618, -2.721], [6.157, 7.696, -2.721], [4.618, 7.696, -1.633], [4.618, 1.539, -1.633], [4.618, 4.618, -1.633], [1.539, 7.696, -1.633], [1.539, 1.539, -1.633], [1.539, 4.618, -1.633], [4.618, 0.0, -0.544], [4.618, 3.079, -0.544], [4.618, 6.157, -0.544], [1.539, 0.0, -0.544], [1.539, 3.079, -0.544], [1.539, 6.157, -0.544], [0.0, 6.157, 0.544], [0.0, 0.0, 0.544], [0.0, 3.079, 0.544], [3.079, 6.157, 0.544], [3.079, 0.0, 0.544], [3.079, 3.079, 0.544], [0.0, 7.696, 1.633], [0.0, 1.539, 1.633], [0.0, 4.618, 1.633], [3.079, 7.696, 1.633], [3.079, 1.539, 1.633], [3.079, 4.618, 1.633], [1.539, 4.618, 2.721], [1.539, 7.696, 2.721], [1.539, 1.539, 2.721], [4.618, 4.618, 2.721], [4.618, 7.696, 2.721], [4.618, 1.539, 2.721], [1.539, 6.157, 3.81], [1.539, 0.0, 3.81], [1.539, 3.079, 3.81], [4.618, 6.157, 3.81], [4.618, 0.0, 3.81], [4.618, 3.079, 3.81], [3.079, 3.071, 4.9], [3.078, 6.159, 4.907], [3.079, 0.007, 4.893], [6.157, 3.072, 4.903], [6.156, 6.162, 4.907], [6.156, 0.008, 4.892], [0.004, 7.719, 5.987], [3.083, 7.717, 5.987], [3.078, 4.605, 5.995], [6.156, 4.61, 5.996], [3.074, 1.53, 5.997], [6.153, 1.529, 5.998], [1.54, 4.608, 7.081], [4.615, 4.608, 7.081], [1.544, 7.74, 7.076], [4.624, 7.729, 7.078], [1.534, 1.519, 7.092], [4.611, 1.517, 7.092], [1.576, 6.193, 8.111], [4.648, 6.182, 8.124], [1.502, 3.043, 8.173], [4.579, 3.041, 8.173], [1.543, 0.014, 8.238], [4.615, 0.007, 8.232], [0.049, 6.18, 9.172], [3.119, 6.203, 9.191], [3.028, 3.046, 9.26], [6.105, 3.035, 9.26], [3.079, 0.005, 9.368], [-0.002, 0.004, 9.355], [3.051, 4.661, 10.186], [-0.001, 4.636, 10.204], [0.131, 7.646, 10.352], [3.213, 7.686, 10.436], [2.942, 1.521, 10.496], [6.033, 1.531, 10.514], [4.599, 4.698, 11.194], [1.529, 4.623, 11.233], [1.674, 7.452, 11.444], [4.835, 7.527, 11.505], [1.376, 1.755, 11.606], [4.423, 1.779, 11.627], [4.48, 3.348, 11.994], [4.6, 6.029, 12.113], [1.565, 3.295, 12.14], [1.542, 5.956, 12.148], [1.835, 8.281, 12.822], [5.379, 8.344, 12.79], [4.197, 1.278, 13.151], [1.006, 1.177, 13.158], [0.476, 8.754, 13.79], [5.744, 4.207, 13.909], [5.708, 2.299, 14.414], [2.649, 2.028, 14.446], [2.666, 6.556, 14.387], [5.614, 5.729, 14.915], [0.891, 7.474, 14.928], [5.864, 0.334, 15.083], [4.278, 7.25, 15.181], [2.64, 0.279, 15.301], [4.151, 2.744, 15.474], [2.633, 5.053, 15.551], [1.122, 2.75, 15.47], [4.173, 4.361, 16.574], [4.203, 8.825, 16.42], [1.078, 4.363, 16.558], [1.137, 8.911, 16.492], [2.629, 3.58, 17.599], [2.679, 8.156, 17.458], [5.719, 3.565, 17.474], [5.74, 8.128, 17.433], [4.197, 5.866, 17.76], [4.191, 1.185, 17.64], [1.109, 5.893, 17.73], [1.131, 1.206, 17.674], [2.662, 6.634, 18.711], [2.659, 1.97, 18.646], [5.737, 6.649, 18.706], [5.723, 1.988, 18.645], [4.198, 2.751, 19.639], [4.199, 7.438, 19.636], [1.108, 2.741, 19.643], [1.121, 7.45, 19.62], [2.651, 5.104, 19.917], [2.664, 0.522, 19.923], [5.745, 5.104, 19.91], [5.729, 0.532, 19.912], [4.2, 4.28, 20.846], [4.195, 8.95, 20.846], [1.118, 4.269, 20.848], [1.116, 8.957, 20.833]]}}], "notes_on_the_results": {"notes": ["at electron barriers under 0.02 eV the Fermi level is inside r²SCAN's own conduction band, whose electrons may hold the barrier up", "in its cell the two crystals have mixed, so the interface isn't abrupt: the barrier there is that of the mixed layer found, and not of the contact's own crystal and face, and the interface energy includes the heat of that reaction, as far as this thin cell and short search let it go", "the search could add or remove atoms at the chemical potentials given, as if from a reservoir, and the interface energy includes what that gained; had the two crystals been their only source, with pure elements left over, the same cells would give −2.94 J/m², or less if those elements reacted in turn"]}, "run_times": ["structure search with the learned potential PET-MAD, 3 runs (137 to 207 atoms): 521 to 1,006 s each on 16 vCPUs (AMD EPYC, Intel Xeon).", "r²SCAN relaxation in our DFT code (207 atoms): 250 s on 16 vCPUs (AMD EPYC).", "r²SCAN single point in our DFT code (207 atoms): 875 s on 16 vCPUs (AMD EPYC)."]}